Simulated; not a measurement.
{"formula": "PdSbS", "space_group": "P2_13", "property": "shifts of the vibrations at Γ with pressure", "method": {"name": "harmonic modes at Γ, from force constants by perturbation theory in r²SCAN, in cells with 2% less and more volume, with the shape and atoms relaxed", "program": "The DFT code, with our own scripts for the modes and their slopes", "known_error": "In our only test on a metal, Sb, the slope was nearly twice the measured one, while in 14 insulators without moments, half of 62 measured slopes, all under 10 cm⁻¹ per GPa, were met within 0.4."}, "notes": ["A Grüneisen parameter is −d ln ν/d ln V, and a slope is that times the frequency over the bulk modulus, both at zero pressure and 0 K.", "In our tests, two codes' Grüneisen parameters differed by up to 0.15 for lines above 170 cm⁻¹, and mostly by up to 0.4 for those from 90 to 150, and none under 90 was compared. For a line near 90 cm⁻¹ that pressure softens fast, they were −5.9 and −4.4.", "In our tests on 20 non-magnetic metals in r²SCAN, 1.5 times the k-points along each axis changed the highest line's Grüneisen parameter by 3% or less in 18, and by 10 and 14% in the other two.", "The k-points can move a metal's low modes far: in our tests a denser mesh raised one by half in one metal, and made a large imaginary one real in another.", "The values leave out spin–orbit coupling."], "caution": "Some of these results are doubtful; see the notes after them.", "values": {"highest_mode_slope_cm-1_per_GPa": 2.3, "highest_mode_gruneisen_parameter": 0.75, "least_gruneisen_parameter_of_modes_from_50_cm-1": 0.1, "modes": [{"frequency_cm-1": 81, "symmetry": "A", "allowed_in": "Raman", "gruneisen_parameter": 0.6, "slope_cm-1_per_GPa": 0.5, "kinetic_energy_and_motion": "Sb 69%, Pd 22%"}, {"frequency_cm-1": 85, "symmetry": "T", "allowed_in": "Raman and infrared", "gruneisen_parameter": 0.1, "slope_cm-1_per_GPa": 0.1, "kinetic_energy_and_motion": "Sb 48%, Pd 42%"}, {"frequency_cm-1": 88, "symmetry": "E", "allowed_in": "Raman", "gruneisen_parameter": 0.8, "slope_cm-1_per_GPa": 0.7, "kinetic_energy_and_motion": "Pd 50%, Sb 48%"}, {"frequency_cm-1": 116, "symmetry": "T", "allowed_in": "Raman and infrared", "gruneisen_parameter": 0.4, "slope_cm-1_per_GPa": 0.5, "kinetic_energy_and_motion": "Sb 53%, Pd 42%"}, {"frequency_cm-1": 153, "symmetry": "T", "allowed_in": "Raman and infrared", "gruneisen_parameter": 1.9, "slope_cm-1_per_GPa": 3.0, "kinetic_energy_and_motion": "Pd 74%, Sb 23%"}, {"frequency_cm-1": 156, "symmetry": "A", "allowed_in": "Raman", "gruneisen_parameter": 1.3, "slope_cm-1_per_GPa": 2.2, "kinetic_energy_and_motion": "Pd 78%, Sb 21%"}, {"frequency_cm-1": 168, "symmetry": "E", "allowed_in": "Raman", "gruneisen_parameter": 1.5, "slope_cm-1_per_GPa": 2.6, "kinetic_energy_and_motion": "Sb 50%, Pd 39%"}, {"frequency_cm-1": 171, "symmetry": "T", "allowed_in": "Raman and infrared", "gruneisen_parameter": 1.39, "slope_cm-1_per_GPa": 2.5, "kinetic_energy_and_motion": "Sb 49%, Pd 38%"}, {"frequency_cm-1": 189, "symmetry": "T", "allowed_in": "Raman and infrared", "gruneisen_parameter": 1.62, "slope_cm-1_per_GPa": 3.2, "kinetic_energy_and_motion": "Sb 58%, Pd 41%"}, {"frequency_cm-1": 211, "symmetry": "T", "allowed_in": "Raman and infrared", "gruneisen_parameter": 2.74, "slope_cm-1_per_GPa": 6.1, "kinetic_energy_and_motion": "S 75%, Pd 20%; stretches Pd–S"}, {"frequency_cm-1": 212, "symmetry": "E", "allowed_in": "Raman", "gruneisen_parameter": 2.87, "slope_cm-1_per_GPa": 6.4, "kinetic_energy_and_motion": "S 86%; stretches Pd–S"}, {"frequency_cm-1": 240, "symmetry": "T", "allowed_in": "Raman and infrared", "gruneisen_parameter": 2.43, "slope_cm-1_per_GPa": 6.1, "kinetic_energy_and_motion": "S 94%; stretches Pd–S"}, {"frequency_cm-1": 285, "symmetry": "A", "allowed_in": "Raman", "gruneisen_parameter": 0.72, "slope_cm-1_per_GPa": 2.2, "kinetic_energy_and_motion": "S 90%; stretches Sb–S"}, {"frequency_cm-1": 287, "symmetry": "T", "allowed_in": "Raman and infrared", "gruneisen_parameter": 0.75, "slope_cm-1_per_GPa": 2.3, "kinetic_energy_and_motion": "S 87%; stretches Sb–S"}], "bulk_modulus_GPa": 95}, "structure": {"cell": {"a": 6.244}, "sites": [["Pd", "4a", 0.0084, 0.0084, 0.0084], ["Sb", "4a", 0.3811, 0.3811, 0.3811], ["S", "4a", 0.6114, 0.6114, 0.6114]], "relaxed_in": "r²SCAN", "starting_structure": "a calculated one from the Materials Project"}, "ground_state": {"method": "r²SCAN", "program": "dft", "energy_above_hull_meV_per_atom": 0, "magnetic_order": "none"}, "notes_on_the_results": {"notes": ["If it's really a metal, free electrons largely hide the infrared lines.", "A separate calculation of its harmonic spectrum, by frozen waves, found no imaginary mode at its own wavevectors."]}, "run_times": {"this_property": ["r²SCAN relaxation in a fixed cell, 3 runs (12 atoms, 432 k-points): from 12 s (1 step) to 19 s (4 steps) on 16 vCPUs (AMD EPYC), summing to 48 s.", "r²SCAN DFPT Γ-point phonons with their ground state, 3 runs (12 atoms, 432 k-points): 12 to 15 min each on 16 vCPUs (AMD EPYC), summing to 41 min.", "Together these used 11 vCPU-hours."]}}